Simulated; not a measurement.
{"formula": "C18H28CoN6O12", "space_group": "P-1", "property": "electric field gradients and quadrupole couplings", "method": {"name": "r²SCAN+rVV10", "program": "dft", "known_error": "In our tests on 74 crystals, none a known magnet or with a U, 83 quadrupole couplings lay typically 10% from the measured ones, but small ones can be far off, and in four salts with nearly degenerate d orbitals Fe's Mössbauer splittings were mostly 1.6 to 3 times too large."}, "notes": ["The gradients are for atoms at rest. Vzz is the tensor's principal value of largest size. A coupling is the size of eQVzz/h, for the isotope's tabulated quadrupole moment Q (Stone, IAEA, INDC(NDS)-0833, 2021). A site's number counts its element's sites in the structure's order.", "The gradients are those of the magnetic state, whose order, uneven filling of the orbitals or slight distortion can give a site a gradient or an asymmetry that the structure's symmetry forbids. Where it makes a site's atoms differ, the largest is given. An NQR line leaves out the hyperfine field of that order, which would split it.", "Our tests had no ²H, and no ¹⁴N in a molecule. Where water or a CH₃, NH₃ or NH₄ group turns, a measured coupling is an average, and can be far smaller.", "The remaining notes are on the crystal's structure and ground state.", "Without a U, the gap in r²SCAN+rVV10 of a compound with moments on an open d shell can be several times too narrow.", "r²SCAN+rVV10 can choose the wrong magnetic order, or give one to a crystal that really has none."], "caution": "Some of these results are doubtful; see the notes after them.", "values": {"sites": {"N1": {"Vzz_1e21_V_per_m2": -5.62, "asymmetry": 0.36, "isotope": "14N", "quadrupole_coupling_size_MHz": 2.78, "highest_NQR_line_MHz": 2.33}, "N2": {"Vzz_1e21_V_per_m2": 3.53, "asymmetry": 0.64, "isotope": "14N", "quadrupole_coupling_size_MHz": 1.75, "highest_NQR_line_MHz": 1.59}, "N3": {"Vzz_1e21_V_per_m2": -7.54, "asymmetry": 0.12, "isotope": "14N", "quadrupole_coupling_size_MHz": 3.72, "highest_NQR_line_MHz": 2.91}, "H1": {"Vzz_1e21_V_per_m2": 2.77, "asymmetry": 0.06, "isotope": "2H", "quadrupole_coupling_size_MHz": 0.192, "highest_NQR_line_MHz": 0.147}, "H2": {"Vzz_1e21_V_per_m2": 2.73, "asymmetry": 0.04, "isotope": "2H", "quadrupole_coupling_size_MHz": 0.189, "highest_NQR_line_MHz": 0.144}, "H3": {"Vzz_1e21_V_per_m2": 2.8, "asymmetry": 0.03, "isotope": "2H", "quadrupole_coupling_size_MHz": 0.194, "highest_NQR_line_MHz": 0.147}, "H4": {"Vzz_1e21_V_per_m2": 2.78, "asymmetry": 0.05, "isotope": "2H", "quadrupole_coupling_size_MHz": 0.192, "highest_NQR_line_MHz": 0.147}, "H5": {"Vzz_1e21_V_per_m2": 2.76, "asymmetry": 0.07, "isotope": "2H", "quadrupole_coupling_size_MHz": 0.191, "highest_NQR_line_MHz": 0.146}, "H6": {"Vzz_1e21_V_per_m2": 2.76, "asymmetry": 0.08, "isotope": "2H", "quadrupole_coupling_size_MHz": 0.191, "highest_NQR_line_MHz": 0.147}, "H7": {"Vzz_1e21_V_per_m2": 1.89, "asymmetry": 0.17, "isotope": "2H", "quadrupole_coupling_size_MHz": 0.131, "highest_NQR_line_MHz": 0.103}, "H8": {"Vzz_1e21_V_per_m2": 3.77, "asymmetry": 0.11, "isotope": "2H", "quadrupole_coupling_size_MHz": 0.261, "highest_NQR_line_MHz": 0.203}, "H9": {"Vzz_1e21_V_per_m2": 2.73, "asymmetry": 0.08, "isotope": "2H", "quadrupole_coupling_size_MHz": 0.189, "highest_NQR_line_MHz": 0.146}, "H10": {"Vzz_1e21_V_per_m2": 3.29, "asymmetry": 0.14, "isotope": "2H", "quadrupole_coupling_size_MHz": 0.227, "highest_NQR_line_MHz": 0.179}, "H11": {"Vzz_1e21_V_per_m2": 0.56, "asymmetry": 0.81, "isotope": "2H", "quadrupole_coupling_size_MHz": 0.039, "highest_NQR_line_MHz": 0.037}, "H12": {"Vzz_1e21_V_per_m2": 2.67, "asymmetry": 0.07, "isotope": "2H", "quadrupole_coupling_size_MHz": 0.184, "highest_NQR_line_MHz": 0.142}, "H13": {"Vzz_1e21_V_per_m2": 2.74, "asymmetry": 0.07, "isotope": "2H", "quadrupole_coupling_size_MHz": 0.19, "highest_NQR_line_MHz": 0.146}, "H14": {"Vzz_1e21_V_per_m2": 2.42, "asymmetry": 0.08, "isotope": "2H", "quadrupole_coupling_size_MHz": 0.167, "highest_NQR_line_MHz": 0.129}, "Co": {"Vzz_1e21_V_per_m2": -15.6, "asymmetry": 0.38, "Vzz_axis": "at 15° to its shortest bond (to N)", "isotope": "59Co", "quadrupole_coupling_size_MHz": 159, "highest_NQR_line_MHz": 33.5}, "C1": {"Vzz_1e21_V_per_m2": 1.2, "asymmetry": 0.57}, "C2": {"Vzz_1e21_V_per_m2": -2.05, "asymmetry": 0.53}, "C3": {"Vzz_1e21_V_per_m2": 3.33, "asymmetry": 0.2}, "C4": {"Vzz_1e21_V_per_m2": -1.62, "asymmetry": 0.48}, "C5": {"Vzz_1e21_V_per_m2": 3.38, "asymmetry": 0.23}, "C6": {"Vzz_1e21_V_per_m2": -1.65, "asymmetry": 0.8}, "C7": {"Vzz_1e21_V_per_m2": 3.58, "asymmetry": 0.61}, "C8": {"Vzz_1e21_V_per_m2": 3.29, "asymmetry": 0.5}, "C9": {"Vzz_1e21_V_per_m2": 3.0, "asymmetry": 0.05}, "O1": {"Vzz_1e21_V_per_m2": -11.2, "asymmetry": 0.71, "isotope": "17O", "quadrupole_coupling_size_MHz": 6.91, "highest_NQR_line_MHz": 1.92}, "O2": {"Vzz_1e21_V_per_m2": -12.6, "asymmetry": 0.57, "isotope": "17O", "quadrupole_coupling_size_MHz": 7.8, "highest_NQR_line_MHz": 2.22}, "O3": {"Vzz_1e21_V_per_m2": -13.2, "asymmetry": 0.76, "isotope": "17O", "quadrupole_coupling_size_MHz": 8.15, "highest_NQR_line_MHz": 2.24}, "O4": {"Vzz_1e21_V_per_m2": 10.2, "asymmetry": 0.86, "isotope": "17O", "quadrupole_coupling_size_MHz": 6.33, "highest_NQR_line_MHz": 1.71}, "O5": {"Vzz_1e21_V_per_m2": -13.3, "asymmetry": 0.46, "isotope": "17O", "quadrupole_coupling_size_MHz": 8.24, "highest_NQR_line_MHz": 2.38}, "O6": {"Vzz_1e21_V_per_m2": 11.5, "asymmetry": 0.23, "isotope": "17O", "quadrupole_coupling_size_MHz": 7.11, "highest_NQR_line_MHz": 2.11}}}, "structure": {"cell": {"a": 7.007, "b": 9.211, "c": 10.524, "alpha": 66.52, "beta": 85.45, "gamma": 67.75}, "sites": [["N", "2i", 0.0935, 0.739, 0.0578], ["N", "2i", 0.1768, 0.4622, 0.1254], ["N", "2i", 0.3465, 0.8835, 0.4177], ["H", "2i", 0.0286, 0.9475, 0.4023], ["H", "2i", 0.1126, 0.2803, 0.7219], ["H", "2i", 0.1038, 0.5364, 0.3765], ["H", "2i", 0.1037, 0.4898, 0.6841], ["H", "2i", 0.1689, 0.7543, 0.5447], ["H", "2i", 0.18, 0.7638, 0.3707], ["H", "2i", 0.184, 0.3372, 0.1893], ["H", "2i", 0.2983, 0.0699, 0.0694], ["H", "2i", 0.3328, 0.1994, 0.5578], ["H", "2i", 0.3992, 0.8838, 0.0753], ["H", "2i", 0.3795, 0.6129, 0.7744], ["H", "2i", 0.4258, 0.3369, 0.5916], ["H", "2i", 0.4435, 0.3278, 0.4247], ["H", "2i", 0.4755, 0.0629, 0.3353], ["Co", "1a", 0, 0, 0], ["C", "2i", 0.0132, 0.4096, 0.7099], ["C", "2i", 0.0846, 0.5981, 0.1591], ["C", "2i", 0.17, 0.8338, 0.4355], ["C", "2i", 0.1946, 0.691, 0.9564], ["C", "2i", 0.2328, 0.8222, 0.8328], ["C", "2i", 0.2483, 0.5171, 0.9969], ["C", "2i", 0.3281, 0.0445, 0.3469], ["C", "2i", 0.3575, 0.4043, 0.9266], ["C", "2i", 0.452, 0.2532, 0.5363], ["O", "2i", 0.1661, 0.9712, 0.8286], ["O", "2i", 0.1606, 0.1672, 0.2968], ["O", "2i", 0.2752, 0.9642, 0.0965], ["O", "2i", 0.3335, 0.7772, 0.7399], ["O", "2i", 0.3909, 0.2494, 0.9818], ["O", "2i", 0.4178, 0.4738, 0.805]], "relaxed_in": "r²SCAN+rVV10", "starting_structure": "a measured one from the Crystallography Open Database"}, "ground_state": {"method": "r²SCAN+rVV10", "program": "dft", "energy_above_hull_meV_per_atom": 138, "magnetic_order": "ferromagnetic", "kind_of_order_is_decided_in_this_method": false}, "notes_on_the_results": {"notes": ["By Löwdin's projections, Co's d orbitals hold 7.25 electrons, and dxy + dx²−y² − (dxz + dyz)/2 − dz² is −0.45, with z along the axis of Vzz. These counts move charge from anions to cations, so they compare only between sites with like neighbours, and to about 0.03 electron. A positive imbalance makes Vzz more positive, but uneven p orbitals, which aren't counted, often outweigh it.", "Where the asymmetry is near 1, Vzz's sign and axis say little.", "The remaining notes are on the crystal's structure and ground state.", "Its volume ends 5% smaller than in the measured structure from which it began. The calculation leaves out thermal and zero-point expansion.", "The magnetic order is undecided, since the lowest states are too close to rank with confidence. The spins lie 7.0 Å or more apart and hardly couple, so they would be paramagnetic at all but the lowest temperatures."]}, "run_times": {"this_property": ["r²SCAN+rVV10 single point with electric field gradients (65 atoms, 72 k-points, spin-polarised): 3.2 min on 16 vCPUs (Intel Xeon).", "r²SCAN+rVV10 single point (65 atoms, 72 k-points, spin-polarised): 4.3 min on 16 vCPUs (Intel Xeon).", "Together these used 2.0 vCPU-hours."]}}